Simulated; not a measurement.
{"formula": "YIr3Ga2", "space_group": "P6/mmm", "property": "surface energy and work function", "of": {"face": "(1 1 -2 1)", "terminations": ["YIr2Ga2, with Ir at 1.12 Å beneath it as cut", "Ir, with YIr2Ga2 at 1.12 Å beneath it as cut"]}, "method": {"name": "r²SCAN on a slab", "program": "dft", "known_error": "In our r²SCAN tests, work functions were 0.2 eV too low on average and up to 0.7 (37 faces of 16 crystals), and five elements' mean surface energies within 21% of measurement; compounds' are untested."}, "notes": ["The surface stress is rough: in our test on one face of a metal, it went from 0.8 to 1.9 N/m with the mesh and the thickness.", "The slab's two sides differ, so its energy and stress are their means, and any pair of numbers is in the order of the terminations.", "The slab is bare and stoichiometric. A learned potential (PET-OMat) chose its cut and starting positions, from which r²SCAN relaxed it, with its middle held. A reconstruction may have been missed, and no other thickness was tried.", "The values leave out spin–orbit coupling."], "values": {"mean_surface_energy_J_per_m2": 1.7, "work_function_eV": [4.45, 4.75], "mean_tensile_surface_stress_averaged_over_directions_N_per_m": 1.9, "outer_atoms_move_out_from_slab_middle_A": [{"Ga": 0.17, "Ir": -0.15, "Y": -0.42}, {"Ir": -0.46}]}, "structure": {"cell": {"a": 5.535, "c": 3.852}, "sites": [["Y", "1a", 0, 0, 0], ["Ir", "3g", 0.5, 0, 0.5], ["Ga", "2c", "1/3", "2/3", 0]], "relaxed_in": "r²SCAN", "starting_structure": "a calculated one from the Alexandria database", "slab": {"atoms": 30, "thickness_A": 11.2, "surface_cell": {"a": 6.74, "b": 6.74, "gamma": 90.6}}}, "ground_state": {"method": "r²SCAN", "program": "dft", "energy_above_hull_meV_per_atom": 17, "magnetic_order": "none"}, "notes_on_the_results": {"notes": ["The cut breaks 17.6 Y–Ir (3.37 Å), 13.2 Ir–Ga (2.50 Å), 8.8 Ir–Ir (2.77 Å), 8.8 Y–Ga (3.20 Å) and 2.2 Y–Y (3.85 Å) bonds per nm², for the two new faces together.", "Another cut of this face gives 1.66 J/m²."]}, "run_times": {"this_property": ["The learned potential PET-OMat, first guess at the structure, which DFT may not use (6 atoms): 10 s on 4 vCPUs (AMD EPYC).", "The learned potential PET-OMat, screening and relaxations of candidate slabs, 3 runs (at most 112 atoms): from 48 s (1 face) to 5.0 min (11 faces) on 16 vCPUs, summing to 6.6 min.", "r²SCAN relaxation in a fixed cell, 6 runs (cell with vacuum): from 11 s (24 atoms, 49 k-points, 4 steps) to 4.3 min (60 atoms, 16 k-points, 8 steps) on 16 vCPUs, summing to 8.2 min.", "r²SCAN single point, 9 runs: from 32 s (24 atoms, 100 k-points, cell with vacuum) to 3.1 min (48 atoms, 60 k-points, cell with vacuum) on 16 vCPUs, summing to 11 min.", "r²SCAN single point, 3 runs (6 atoms): from 21 s (1,700 k-points) to 88 s (2,349 k-points) on 4 vCPUs (Intel Xeon), summing to 3.1 min.", "Together these used 7.0 vCPU-hours.", "These runs were for 6 cuts of its faces together."]}}